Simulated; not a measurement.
{"formula": "Li2Sr2Nb4O13", "space_group": "I4/mmm", "property": "refractive index and optical absorption", "method": {"name": "r²SCAN by independent particles, moved to HSE06's gap, without excitons, local fields, phonons or spin–orbit coupling", "program": "dft", "known_error": "In our tests on 54 crystals with direct gaps over 1.2 eV, it missed the refractive index measured below the gap by 3% on average, while Abbe numbers were about a quarter too high, and absorption near the edge was often only half the measured."}, "notes": ["The onsets share the error of HSE06's gap. In our tests on 25 oxides of early transition metals to which it gave 2 to 4 eV, HSE06 missed the measured gap, mostly an edge of absorption, by 0.4 eV on average, and was usually too wide.", "The remaining notes are on the crystal's structure and ground state.", "The gap in r²SCAN is typically 20 to 30% too narrow, by our tests."], "structure": {"cell": {"a": 3.947, "c": 34.02}, "sites": [["Li", "4d", 0, 0.5, 0.25], ["Sr", "4e", 0, 0, 0.3831], ["Nb", "4e", 0, 0, 0.0562], ["Nb", "4e", 0, 0, 0.1789], ["O", "2a", 0, 0, 0], ["O", "4e", 0, 0, 0.117], ["O", "4e", 0, 0, 0.2338], ["O", "8g", 0, 0.5, 0.0626], ["O", "8g", 0, 0.5, 0.1732]], "relaxed_in": "r²SCAN", "starting_structure": "a calculated one from the Materials Project"}, "values": {"refractive_index_at_long_wavelengths": 2.16, "electronic_permittivity": 4.65, "refractive_index_at_589_nm": 2.23, "birefringence_at_long_wavelengths": 0.008, "birefringence_at_589_nm": 0.0, "abbe_number": 20, "onset_of_direct_absorption_at_1_per_μm_eV": 4.1, "onset_above_band_gap_eV": 1.18, "onset_of_direct_absorption_at_10_per_μm_eV": 4.27, "direct_absorption_at_589_nm_per_μm": 0, "efficiency_of_an_ideal_solar_cell_0.5_μm_thick_by_direct_absorption_percent": 0.4}, "ground_state": {"method": "r²SCAN", "program": "dft", "energy_above_hull_meV_per_atom": 24, "magnetic_order": "none"}, "notes_on_the_results": {"notes": ["Every transition is moved up by 0.95 eV, which makes the least direct gap 3.52 eV, as in HSE06. The band gap in HSE06 is 2.91 eV, and without phonons nothing is absorbed between the two.", "The transition across r²SCAN's least direct gap, at Γ, is weak: its Kane energy 2|p|²/m is 0.30 eV, as a mean over polarisations (0.44 across c and 0.00 along c). Several states lie at each end, and the Kane energy is summed over those at one end. The first transition at that point whose mean Kane energy is 1 eV or more lies 0.62 eV higher.", "Direct absorption that is under 1 per μm, but can still matter in a thick piece, begins at the least direct gap of 3.52 eV.", "Some polarisation reaches 1 per μm at 4.07 eV, and at 4.40 eV all of them do, a spread of 0.33 eV. By axis, it is first reached at 4.07 eV across c and 4.40 eV along c.", "Up to 11 eV, the mean ε₂, smoothed by 0.1 eV, has peaks of 7.7 at 6.0 eV, 3.1 at 8.3 eV, 4.3 at 9.4 eV and 4.7 at 10.1 eV.", "Sunlight (AM1.5G) offers 2.4 mA/cm² above the band gap of 2.91 eV, of which a film 500 nm thick on a mirror, with no reflection at its front, absorbs 0.2 by direct transitions. With only the radiative loss of a perfect absorber with that gap, a film's efficiency would be 0.4%. With so indirect a gap a real film also absorbs with a phonon's help, as silicon does, and could be far more efficient."]}, "run_times": {"this_property": ["HSE06 single point with band energies (21 atoms, 49 k-points, bands at 4 k-points): 36 s on 16 vCPUs (Intel Xeon).", "r²SCAN single point with independent-particle optics (21 atoms, 81 k-points, 167 bands, k·p interpolation between the k-points): 1.9 min on 4 vCPUs (Intel Xeon).", "r²SCAN single point with independent-particle optics (21 atoms, 81 k-points, 1 k-point for the optics, 63 empty bands): 19 s on 4 vCPUs (AMD EPYC).", "Together these used 19 vCPU-minutes."]}}